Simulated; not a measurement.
{"formula": "LaCrTe3", "space_group": "Pnma", "property": "refractive index and optical absorption", "method": {"name": "r²SCAN+rVV10 by independent particles, moved to HSE06's gap, without excitons, local fields, phonons or spin–orbit coupling", "program": "dft", "known_error": "We have no test on magnets, and in our tests on 54 other crystals with direct gaps over 1.2 eV, it missed the refractive index measured below the gap by 3% on average."}, "notes": ["Spin–orbit coupling, which is left out, may change the gap and this spectrum.", "HSE06 can open a false gap in a magnetic chalcogenide, pnictide or intermetallic compound of V, Cr, Fe, Co or Ni that is really a metal, or make a real gap far too wide: in one of our tests three times the measured one.", "The onsets share the error of HSE06's gap. In our tests on 44 magnetic insulators of 3d metals, HSE06 missed the measured gap, mostly an edge of absorption, by 0.7 eV on average, and was usually too wide.", "The remaining notes are on the crystal's structure and ground state.", "The ground state's band edges weren't searched for again with spin–orbit coupling, so its gap with that may be too wide. The ground state's two gaps alone don't show whether spin–orbit coupling has inverted the bands.", "r²SCAN+rVV10 can choose the wrong magnetic order, or give one to a crystal that really has none."], "caution": "The crystal's structure or ground state is in some doubt; see the notes after the results.", "structure": {"cell": {"a": 8.817, "b": 4.276, "c": 14.819}, "sites": [["La", "4c", 0.1004, 0.25, 0.1713], ["Cr", "4c", 0.338, 0.25, 0.9494], ["Te", "4c", 0.1866, 0.25, 0.7888], ["Te", "4c", 0.345, 0.25, 0.503], ["Te", "4c", 0.4886, 0.25, 0.1086]], "relaxed_in": "r²SCAN+rVV10", "starting_structure": "a guess, made by putting other elements into another crystal's structure, and relaxing or resizing it with learned potentials"}, "values": {"refractive_index_at_long_wavelengths": 4.3, "electronic_permittivity": 18.5, "refractive_index_at_589_nm": 3.67, "refractive_index_at_589_nm_by_polarisation": {"along a": 3.76, "along b": 3.53, "along c": 3.75}, "birefringence_at_long_wavelengths": 0.443, "birefringence_at_589_nm": 0.231, "abbe_number": null, "onset_of_direct_absorption_at_1_per_μm_eV": 0.39, "onset_above_band_gap_eV": 0.04, "onset_of_direct_absorption_at_10_per_μm_eV": 0.97, "direct_absorption_at_589_nm_per_μm": 35, "efficiency_of_an_ideal_solar_cell_0.5_μm_thick_by_direct_absorption_percent": 7.0}, "ground_state": {"method": "r²SCAN+rVV10", "program": "dft", "energy_above_hull_meV_per_atom": 0, "magnetic_order": "antiferromagnetic"}, "notes_on_the_results": {"notes": ["Every transition is moved up by 0.16 eV, which makes the least direct gap 0.37 eV, as in HSE06. The band gap in HSE06 is 0.35 eV, and without phonons nothing is absorbed between the two.", "The transition across r²SCAN+rVV10's least direct gap is weak: its Kane energy 2|p|²/m is 0.18 eV, as a mean over polarisations (0.00 along a, 0.00 along b and 0.55 along c). The first transition at that point whose mean Kane energy is 1 eV or more lies 0.62 eV higher.", "The polarisations' onsets lie close together: their spread, from where one reaches 1 per μm to where all do, is 0.05 eV.", "Up to 7 eV, the mean ε₂, smoothed by 0.1 eV, has peaks of 11 at 1.1 eV, 12 at 2.1 eV and 13 at 3.5 eV.", "Light of 589 nm lies above the direct gap, so the index there is the real part of a complex one, which we haven't tested and which can change fast with the wavelength. The mean index doesn't rise from 656 nm to 486, where it is 3.83 and 3.40, so it has no Abbe number.", "Sunlight (AM1.5G) offers 67.8 mA/cm² above the band gap of 0.35 eV, of which a film 500 nm thick on a mirror, with no reflection at its front, absorbs 66.1. With only the radiative loss of a perfect absorber with that gap, a film's efficiency would be 7.0%.", "In a magnet one shift for all transitions is crude, and those within an ion's own shell, which colour many such crystals, are missing. Its magnetic order, with its orbitals, has less symmetry than the given structure, and so adds to any difference between polarisations. Domains, or warmth, would average that part out. If p, d or f levels of Te form a band edge, spin–orbit coupling mixes them, which can brighten a weak or forbidden transition, though not one that parity forbids. r²SCAN+rVV10 misplaces the f levels of La, so the transitions from or to them are unreliable.", "The remaining notes are on the crystal's structure and ground state.", "Calculated moments can open a gap as narrow as this crystal's in one that is really a metal, as r²SCAN's do in TaSe₂, though a real gap may also be wider."]}, "run_times": {"this_property": ["HSE06 single point with band energies, 3 runs (40 atoms, 4 k-points, spin-polarised): from 2.1 min (bands at 3 k-points) to 5.5 min (bands at 9 k-points) on 32 vCPUs (AMD EPYC), summing to 10 min.", "PBEsol+U single point, 6 runs (40 atoms, 4 k-points, spin-polarised): 28 to 63 s each on 4 vCPUs (AMD EPYC), summing to 5.4 min.", "PBEsol+U search for the lowest filling of the orbitals (40 atoms, 4 k-points, spin-polarised, light settings): 2.7 min on 4 vCPUs (AMD EPYC).", "r²SCAN+rVV10 single point with independent-particle optics (40 atoms, 96 k-points, 48-point k-mesh for the optics, 626 bands, k·p interpolation between the k-points, spin-polarised): 12 min on 16 vCPUs (AMD EPYC).", "r²SCAN+rVV10 single point with independent-particle optics (40 atoms, 96 k-points, 1 k-point for the optics, 187 empty bands, spin-polarised): 14 min on 16 vCPUs (AMD EPYC).", "Together these used 13 vCPU-hours."]}}